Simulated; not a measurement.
{"formula": "Mg2ZrFe9", "space_group": "R-3m", "property": "orbital make-up of the electronic states", "method": {"name": "r²SCAN, with Löwdin's projections of the states", "program": "our DFT code", "known_error": "In our tests on 61 crystals, our DFT code and VASP agreed within 0.05 eV on a centre and 1 point on a share nine times in ten, but another choice of orbitals often changes a share by 10 to 60% of itself, and typically moves a centre by 0.1 eV, or by 0.3 for an early metal's d and 0.7 for a metal's p."}, "notes": ["Our DFT code projects the states on free atoms' orbitals, made orthogonal by Löwdin's method, and our own script averages over energy, so counts and shares are approximate.", "A shell's centre is the mean energy of the middle 80% of its filled states, over all its element's atoms, and its marks are the means around their 10% and 90% points. Its count includes its share of the bonds, so a formally empty shell has one too.", "Energies are from the Fermi level, and states are counted down to −12 eV, or −17 for Zr 4d. A shell may have gaps between its marks, so its centre is a mean and needn't be a level. Weight in a distant band can pull a mark far out, and the centre too.", "Densities of states are of both spins, and are converged to about 5%, except beside narrow peaks and in dips. Those at the Fermi level are averaged over about 0.1 eV, so beside a steep edge they take in its tail.", "The rest of the states lies in shells that aren't named, such as most elements' outer s, or in no orbital, as between the atoms. Most metals' empty p shells aren't projected on, so their neighbours' counts and shares take in part of that weight.", "The remaining notes are on the crystal's structure and ground state.", "r²SCAN puts the magnetic metals Cr, Fe and Co too low in energy beside many of their compounds, so one that has been made can seem unstable, most of all where that element is among its competing phases.", "r²SCAN can give a metal moments that are too large, or that the real one lacks, and can choose the wrong order."], "structure": {"cell": {"a": 4.949, "c": 23.915}, "sites": [["Mg", "6c", 0, 0, 0.1435], ["Zr", "3a", 0, 0, 0], ["Fe", "3b", 0, 0, 0.5], ["Fe", "6c", 0, 0, 0.333], ["Fe", "18h", 0.1669, 0.8331, 0.2497]], "relaxed_in": "r²SCAN", "starting_structure": "a calculated one from the Alexandria database"}, "values": {"filled_shells": {"Zr 4d": {"electrons_per_atom": 3.1, "centre_eV": -2.4, "lower_mark_eV": -4.6, "upper_mark_eV": -0.6}, "Fe 3d": {"electrons_per_atom": 6.8, "centre_eV": -2.43, "lower_mark_eV": -4.3, "upper_mark_eV": -0.7}}, "states_at_the_fermi_level_per_eV_per_atom": 0.62, "mean_states_per_eV_per_atom_in_ranges_from_the_fermi_level": {"−1.5 to 0 eV": 1.14, "−0.3 to 0 eV": 0.71, "0 to 0.3 eV": 0.61, "0 to 1.5 eV": 0.72}, "shares_at_the_fermi_level_percent": {"Fe 3d": 69, "Zr 4d": 6, "the rest": 25}, "states_at_the_fermi_level_per_eV_per_atom_of_its_element": {"Zr 4d": 0.46, "Fe 3d": 0.57}}, "ground_state": {"method": "r²SCAN", "program": "our DFT code", "energy_above_hull_meV_per_atom": 127, "magnetic_order": "ferrimagnetic"}, "notes_on_the_results": {"notes": ["Within 1.5 eV of the Fermi level the density of states, per eV and atom and averaged over about 0.1 eV, is highest (1.51) at −1.15 eV. Within 1.5 eV of the Fermi level it is lowest (0.57) at +0.10 eV."]}, "run_times": {"this_property": ["Our DFT code, r²SCAN single point with density of states (12 atoms, 9×9×9 k-mesh, 16×16×16 k-mesh for the density of states, spin-polarised): 74 s on 16 vCPUs (Intel Xeon)."]}}